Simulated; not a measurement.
{"formula": "Ti5Si3", "space_group": "P6_3/mcm", "property": "an error bar on a formation energy", "method": {"name": "BEEF-vdW's ensemble, starting from the crystal as relaxed in r²SCAN", "program": "VASP 6.6.1", "settings": {"compare": "elements"}, "run_in": "BEEF-vdW", "as_run": ["Energies in BEEF-vdW, by VASP. Each spread is one standard deviation over its ensemble of functionals, with the structures and densities held.", "The crystal was relaxed again in BEEF-vdW, without spin, as its ground state had no moments, and its volume grew by 0.5%."], "by_quantity": ["formation energy: BEEF-vdW, with its ensemble's spread"], "in_general": "The crystal, its elements and competing phases are relaxed in BEEF-vdW, which has an ensemble of variants (Wellendorff et al., 2012). All variants are GGAs with the same dispersion, so their spread misses shared errors. Of our 124 nonmagnetic compounds, 65% had a measured enthalpy within one spread. BEEF-vdW's formation enthalpies averaged 0.18 eV per atom too shallow for insulators, 0.12 for carbides, nitrides and borides, and about right for intermetallics. VASP gives the energies, their parts, forces and stresses, and ASE makes the ensemble's members from the parts. Our own scripts step the structures to their minima, take differences between phases, and work out the members' spread and shares."}, "notes": ["Energies in BEEF-vdW, by VASP. Each spread is one standard deviation over its ensemble of functionals, with the structures and densities held.", "It wasn't set against any competing phase."], "values": {"formation_energy_in_BEEF-vdW_in_eV_per_atom": -0.758, "spread_of_the_formation_energy_over_BEEF-vdW's_ensemble_in_eV_per_atom": 0.14}, "structure": {"cell": {"a": 7.445, "c": 5.112}, "sites": [["Ti", "4d", "1/3", "2/3", 0], ["Ti", "6g", 0.2506, 0, 0.25], ["Si", "6g", 0.6081, 0, 0.25]], "relaxed_in": "r²SCAN", "starting_structure": "a measured one from the Crystallography Open Database"}, "notes_on_the_results": {"notes": ["The crystal was relaxed again in BEEF-vdW, without spin, as its ground state had no moments, and its volume grew by 0.5%.", "Formation energy: −0.758 eV per atom, with a spread of 0.140, from hcp Ti (space group P6_3/mmc) and Si (space group Fd-3m)."], "on_the_method": {"uncertainty_of_the_calculation": {"formation energy": "0.14 eV per atom"}}}, "run_times": {"this_calculation": ["VASP, BEEF-vdW single point, 2 runs (16 atoms): 39 s (36 k-points, light settings) and 2.8 min (216 k-points) on 32 vCPUs (AMD EPYC).", "The learned potential PET-OMat, finite-difference Hessian to precondition DFT's relaxation, 2 runs (16 atoms): 10 s each on 4 vCPUs (AMD EPYC).", "VASP, BEEF-vdW relaxation, 2 runs (16 atoms, 3 steps): 2.9 min (96 k-points) and 7.5 min (216 k-points) on 32 vCPUs (AMD EPYC).", "VASP, BEEF-vdW single point with its error ensemble (16 atoms, 216 k-points): 2.7 min on 32 vCPUs (AMD EPYC).", "VASP, BEEF-vdW single point with its error ensemble, 2 runs (2 atoms): 25 s (8×8×8 k-mesh) and 30 s (3,888 k-points) on 16 vCPUs (AMD EPYC).", "Together these used 9.1 vCPU-hours."]}}